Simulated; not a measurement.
{"formula": "Y2O3", "space_group": "C2/m", "property": "Seebeck coefficient against doping and temperature", "of": {"carriers": "holes"}, "method": {"name": "Boltzmann equation at a constant relaxation time, on r²SCAN's bands with spin–orbit coupling", "program": "The DFT code and BoltzTraP2 26.3.1", "known_error": "In our only tests with gaps over 1 eV in r²SCAN, on three oxides and TiCoSb, whose gaps reach 2.2 eV, it fell short of all 14 measured coefficients, typically by a third. Our checks add no k-points between the lines that a note describes, so a value can occasionally be off by several times what they show, above all where many bands cross near an edge, as in a supercell."}, "notes": ["Each mass is that of one parabolic band with as many holes and the same conductivity or Seebeck coefficient.", "The values without an axis are for grains of all orientations side by side. In so low a symmetry the axes are the conductivity's principal ones, which are found anew at each doping and temperature.", "While one sign of carrier conducts, the coefficient depends on how the relaxation time changes with energy, and not on its length. The second set of values has scattering in proportion to the density of states, which in doped crystals missed measurements by more, nearly always falling short, and sometimes had the wrong sign.", "Doping only moves the Fermi level in the static crystal's bands, which is crude at 10²¹ per cm³. Phonon drag and polarons are left out, and whether the crystal can be so doped or so heated isn't calculated.", "The remaining notes are on the crystal's structure and ground state.", "A real form can lie above another if it is made at high pressure or temperature. DFT can also misrank two forms, as r²SCAN puts rutile above anatase, and hcp Co above bcc.", "The gap in r²SCAN is typically 20 to 30% too narrow, by our tests."], "caution": "Some of these results are doubtful; see the notes after them.", "values": {"net_doping_per_cm3": [1e+18, 1e+19, 1e+20, 1e+21], "seebeck_coefficient_microvolt_per_K": {"300 K": [696, 499, 311, 164], "600 K": [817, 618, 421, 231], "900 K": [862, 663, 465, 269]}, "seebeck_coefficient_with_scattering_by_density_of_states_microvolt_per_K": {"300 K": [569, 372, 184, 56], "600 K": [713, 515, 319, 144], "900 K": [789, 591, 394, 206]}, "seebeck_coefficient_by_axis_microvolt_per_K": {"best conducting": {"300 K": [689, 492, 301, 145], "600 K": [802, 604, 406, 216], "900 K": [849, 650, 452, 256]}, "second": {"300 K": [676, 479, 295, 168], "600 K": [815, 617, 420, 232], "900 K": [857, 659, 461, 264]}, "third": {"300 K": [760, 562, 369, 192], "600 K": [845, 646, 448, 252], "900 K": [886, 687, 489, 292]}}, "conductivity_over_relaxation_time_1e18_per_ohm_m_s": {"300 K": [0.0085, 0.085, 0.82, 6.9], "600 K": [0.0056, 0.056, 0.56, 5.2], "900 K": [0.0042, 0.042, 0.42, 4.0]}, "conductivity_over_relaxation_time_by_axis_1e18_per_ohm_m_s": {"best conducting": {"300 K": [0.011, 0.11, 1.1, 8.8], "600 K": [0.0068, 0.068, 0.67, 6.1], "900 K": [0.0048, 0.048, 0.48, 4.5]}, "second": {"300 K": [0.0098, 0.098, 0.91, 7.0], "600 K": [0.0061, 0.061, 0.6, 5.5], "900 K": [0.0045, 0.045, 0.45, 4.3]}, "third": {"300 K": [0.0043, 0.043, 0.43, 4.7], "600 K": [0.004, 0.04, 0.4, 3.9], "900 K": [0.0034, 0.034, 0.34, 3.3]}}, "fermi_level_below_the_valence_band_top_eV": {"300 K": [-0.13, -0.07, -0.01, 0.06], "600 K": [-0.35, -0.24, -0.12, 0.01], "900 K": [-0.6, -0.42, -0.24, -0.06]}, "conductivity_mass_in_electron_masses": {"300 K": [3.3, 3.3, 3.5, 4.1], "600 K": [5.0, 5.0, 5.1, 5.4], "900 K": [6.6, 6.6, 6.7, 7.0]}, "seebeck_mass_in_electron_masses": {"300 K": [4.8, 4.8, 5.2, 7.0], "600 K": [6.1, 6.1, 6.1, 6.2], "900 K": [5.8, 5.8, 5.8, 5.7]}, "highest_power_factor_over_relaxation_time_1e10_W_per_m_K2_s": {"300 K": 18, "600 K": 28, "900 K": 29}, "doping_at_that_power_factor_per_cm3": {"300 K": 1e+21, "600 K": 1e+21, "900 K": 1e+21}, "seebeck_coefficient_at_that_power_factor_microvolt_per_K": {"300 K": 164, "600 K": 231, "900 K": 269}, "gap_of_these_bands_eV": 4.58}, "structure": {"cell": {"a": 13.947, "b": 3.489, "c": 8.613, "beta": 100.2}, "sites": [["Y", "4i", 0.1353, 0, 0.4875], ["Y", "4i", 0.1906, 0, 0.137], ["Y", "4i", 0.4671, 0, 0.1866], ["O", "2a", 0, 0, 0], ["O", "4i", 0.0291, 0, 0.6569], ["O", "4i", 0.2934, 0, 0.3767], ["O", "4i", 0.3254, 0, 0.0302], ["O", "4i", 0.3724, 0, 0.7177]], "relaxed_in": "r²SCAN", "starting_structure": "a calculated one from the Materials Project"}, "ground_state": {"method": "r²SCAN", "program": "dft", "energy_above_hull_meV_per_atom": 34, "magnetic_order": "none"}, "notes_on_the_results": {"notes": ["The bands have a gap of 4.58 eV, against a gap of 4.59 eV without spin–orbit coupling.", "Within 0.3 eV of their top, the valence bands have maxima at Γ (one valley), at Γ (one valley, 0.07 eV lower), at the zone-boundary point k = (0, 0, 0.5) (one valley, 0.11 eV lower), at a point near k = (1, 0.28, 0) (2 valleys, 0.13 eV lower) and further off at other points. Here k is in the reciprocal axes of the conventional cell. Valleys with a barrier of under 15 meV between them count as one. Where two bands cross, the interpolation can make the crossing look like a valley.", "The sums count the calculated bands' states within 1.2 eV of the band edges, with BoltzTraP2's limit on the Fermi function's argument (fd._FD_XMAX) set to 60. For the second set, our script finds the mean squared velocity at each energy in bins of 0.005 meV, on up to eight randomly shifted k-meshes.", "BoltzTraP2 interpolated the bands from 643 k-points that symmetry leaves distinct, and misses further points near the edges by about 1 meV. The crystal's lattice planes lie up to 8.5 Å apart, so each k-point near a band edge was put on a line of 12 across the zone, at right angles to those planes. As a check, the sums were repeated with lines of half as many, and with a Fourier series that is smoother from one line to the next, each time with other random shifts. That changes the given tables of Seebeck coefficients and conductivities by 2% or less, with a coefficient's size taken as at least 86 μV/K and at most 500.", "The highest power factor is sought among the dopings of 10¹⁷ to 10²¹ per cm³ that give the coefficient the carriers' own sign, and leave the Fermi level within 0.5 eV of the gap. At 300, 600 and 900 K it is still rising at one of those limits.", "The remaining notes are on the crystal's structure and ground state.", "The crystal lies 34 meV per atom above another structure of this formula, a measured one (COD 1513300) in space group Ia-3."]}, "run_times": {"this_property": ["r²SCAN+SOC single point with band energies, 4 runs (15 atoms, 60 k-points): from 14 s (bands at 64 k-points) to 90 s (bands at 218 k-points) on 16 vCPUs, summing to 3.8 min.", "BoltzTraP2, band interpolation and Boltzmann transport, 3 runs (15 atoms, 16 bands): from 20 s (328 irreducible k-points) to 31 s (643 irreducible k-points) on 4 vCPUs (AMD EPYC), summing to 74 s.", "BoltzTraP2, band interpolation and search for valleys (15 atoms, 16 bands, 212 irreducible k-points): 3 s on 4 vCPUs (Intel Xeon).", "Together these used 65 vCPU-minutes."]}}